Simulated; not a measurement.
{"formula": "BaSrPdO3", "space_group": "C2/m", "property": "Seebeck coefficient against doping and temperature", "of": {"carriers": "holes"}, "method": {"name": "Boltzmann equation at a constant relaxation time, on HSE06's bands with spin–orbit coupling", "program": "The DFT code and BoltzTraP2 26.3.1", "known_error": "In our tests on 16 doped crystals with gaps under 1 eV in r²SCAN, it missed 66 measured coefficients by 20 μV/K in the median, and nine in ten by under 70. Our tests had bands that were fitted to HSE06's levels at fewer k-points."}, "notes": ["Each mass is that of one parabolic band with as many holes and the same conductivity or Seebeck coefficient.", "While one sign of carrier conducts, the coefficient depends on how the relaxation time changes with energy, and not on its length. The second set of values has scattering in proportion to the density of states, which in doped crystals missed measurements by more, nearly always falling short, and sometimes had the wrong sign.", "Doping only moves the Fermi level in the static crystal's bands, which is crude at 10²¹ per cm³. Phonon drag and polarons are left out, and whether the crystal can be so doped or so heated isn't calculated."], "caution": "Some of these results are doubtful; see the notes after them.", "values": {"net_doping_per_cm3": [1e+18, 1e+19, 1e+20, 1e+21], "seebeck_coefficient_microvolt_per_K": {"300 K": [712, 514, 318, 134], "600 K": [776, 578, 380, 181], "900 K": [808, 610, 411, 212]}, "seebeck_coefficient_with_scattering_by_density_of_states_microvolt_per_K": {"300 K": [672, 475, 281, 129], "600 K": [759, 561, 363, 170], "900 K": [787, 589, 390, 191]}, "seebeck_coefficient_by_axis_microvolt_per_K": {"best conducting": {"300 K": [723, 525, 328, 137], "600 K": [781, 582, 384, 184], "900 K": [810, 612, 413, 214]}, "second": {"300 K": [655, 457, 262, 105], "600 K": [736, 538, 340, 149], "900 K": [775, 576, 378, 183]}, "third": {"300 K": [629, 431, 243, 118], "600 K": [891, 694, 502, 357], "900 K": [1012, 814, 616, 419]}}, "conductivity_over_relaxation_time_1e18_per_ohm_m_s": {"300 K": [0.013, 0.13, 1.3, 13], "600 K": [0.012, 0.12, 1.2, 12], "900 K": [0.011, 0.11, 1.1, 11]}, "conductivity_over_relaxation_time_by_axis_1e18_per_ohm_m_s": {"best conducting": {"300 K": [0.032, 0.32, 3.2, 34], "600 K": [0.033, 0.33, 3.3, 33], "900 K": [0.031, 0.31, 3.1, 31]}, "second": {"300 K": [0.0058, 0.057, 0.54, 3.7], "600 K": [0.0038, 0.038, 0.37, 3.2], "900 K": [0.003, 0.03, 0.3, 2.6]}, "third": {"300 K": [6.2e-05, 0.00061, 0.0054, 0.034], "600 K": [5.5e-05, 0.00055, 0.0055, 0.059], "900 K": [0.00012, 0.0012, 0.012, 0.14]}}, "undoped_seebeck_coefficient_microvolt_per_K": {"900 K": -779}, "undoped_seebeck_coefficient_with_scattering_by_density_of_states_microvolt_per_K": {"900 K": -1088}, "undoped_seebeck_coefficient_by_axis_microvolt_per_K": {"best conducting": {"900 K": -807}, "second": {"900 K": 155}, "third": {"900 K": -856}}, "undoped_conductivity_over_relaxation_time_1e18_per_ohm_m_s": {"900 K": 0.00011}, "undoped_conductivity_over_relaxation_time_by_axis_1e18_per_ohm_m_s": {"best conducting": {"900 K": 0.00031}, "second": {"900 K": 9.3e-06}, "third": {"900 K": 1.9e-06}}, "undoped_carriers_of_each_sign_per_cm3": {"900 K": 1700000000000000.0}, "fermi_level_below_the_valence_band_top_eV": {"300 K": [-0.15, -0.09, -0.03, 0.06], "600 K": [-0.35, -0.23, -0.11, 0.03], "900 K": [-0.57, -0.39, -0.21, -0.01]}, "conductivity_mass_in_electron_masses": {"300 K": [2.2, 2.2, 2.2, 2.2], "600 K": [2.3, 2.3, 2.3, 2.3], "900 K": [2.5, 2.5, 2.5, 2.5]}, "seebeck_mass_in_electron_masses": {"300 K": [5.4, 5.4, 5.5, 5.2], "600 K": [4.5, 4.5, 4.4, 4.1], "900 K": [3.8, 3.8, 3.8, 3.6]}, "highest_power_factor_over_relaxation_time_1e10_W_per_m_K2_s": {"300 K": 23, "600 K": 40, "900 K": 50}, "doping_at_that_power_factor_per_cm3": {"300 K": 8e+20, "600 K": 1e+21, "900 K": 1e+21}, "seebeck_coefficient_at_that_power_factor_microvolt_per_K": {"300 K": 155, "600 K": 181, "900 K": 212}, "gap_of_these_bands_eV": 2.01}, "structure": {"cell": {"a": 13.551, "b": 4.036, "c": 7.42, "beta": 105.82}, "sites": [["Ba", "4i", 0.1448, 0, 0.0749], ["Sr", "4i", 0.1473, 0, 0.5712], ["Pd", "4i", 0.4994, 0, 0.7402], ["O", "4i", 0.0005, 0, 0.7221], ["O", "4i", 0.3412, 0, 0.6598], ["O", "4i", 0.3433, 0, 0.1838]], "relaxed_in": "r²SCAN", "starting_structure": "a calculated one from the Alexandria database"}, "ground_state": {"method": "r²SCAN", "program": "dft", "energy_above_hull_meV_per_atom": 3, "magnetic_order": "none"}, "notes_on_the_results": {"notes": ["HSE06's levels were calculated at every k-point. A rough fit to them, from r²SCAN's bands, served only to choose the first of those k-points.", "The bands have a gap of 2.01 eV, against a gap of 0.56 eV in r²SCAN with spin–orbit coupling.", "Within 0.3 eV of their top, the valence bands have maxima at the zone-boundary point k = (0.5, 0.5, 0) (one valley), at the zone-boundary point k = (0.5, 0.5, 0) (one valley, 0.06 eV lower), at the zone-boundary point k = (0.5, 0.5, 0) (one valley, 0.24 eV lower) and at the zone-boundary point k = (1, 0, 0) (one valley, 0.28 eV lower). Here k is in the reciprocal axes of the conventional cell. Valleys with a barrier of under 15 meV between them count as one. Where two bands cross, the interpolation can make the crossing look like a valley.", "The sums count the calculated bands' states within 1.2 eV of the band edges, with BoltzTraP2's limit on the Fermi function's argument (fd._FD_XMAX) set to 60. For the second set, our script finds the mean squared velocity at each energy in bins of 0.005 meV, on up to eight randomly shifted k-meshes.", "BoltzTraP2 interpolated the bands from 458 k-points that symmetry leaves distinct, and misses further points near the edges by about 1 meV. As a check, the sums were repeated with those further points in the interpolation, with other random shifts. That changes the given tables of Seebeck coefficients and conductivities by 3% or less, with a coefficient's size taken as at least 86 μV/K and at most 500.", "The undoped values hang on the gap, and the coefficient above all on the assumption that electrons and holes have the same relaxation time. At 900 K they hold only for a perfect crystal, since a real one's defects can outnumber so few carriers. At 300 and 600 K so few carriers cross the gap that they aren't given.", "The values without an axis are for grains of all orientations side by side. In so low a symmetry the axes are the conductivity's principal ones, which are found anew at each doping and temperature. It can conduct under 5% as well along the second and along the third as it does at best, so the coefficient there is of little use.", "The highest power factor is sought among the dopings of 10¹⁷ to 10²¹ per cm³ that give the coefficient the carriers' own sign, and leave the Fermi level within 0.5 eV of the gap. At 600 and 900 K it is still rising at one of those limits.", "The remaining notes are on the crystal's structure and ground state.", "In our tests on compounds of Rh, Ir, Pd, Pt or Au with oxygen or a halogen, so narrow a gap in r²SCAN was typically 45 to 65% narrower than HSE06's, which may itself be too wide."]}, "run_times": {"this_property": ["r²SCAN+SOC single point with band energies, 7 runs (12 atoms, 108 k-points): from 16 s (bands at 4 k-points) to 46 s (bands at 128 k-points) on 16 vCPUs (AMD EPYC), summing to 3.3 min.", "Gaussian-process model of a hybrid's correction to the bands, 4 runs: 2 to 3 s each on 4 vCPUs, summing to 9 s.", "HSE06+SOC single point with band energies, 3 runs (12 atoms, 25 k-points, light settings): from 62 s to 75 s (both of those: bands at 12 k-points) on 16 vCPUs (AMD EPYC), summing to 3.5 min.", "HSE06+SOC single point with band energies, 6 runs (12 atoms, 25 k-points, light settings): from 92 s (bands at 8 k-points) to 22 min (bands at 123 k-points) on 16 vCPUs (Intel Xeon), summing to 65 min.", "BoltzTraP2, band interpolation and Boltzmann transport, 2 runs (12 atoms, 9 bands): 11 s (458 irreducible k-points) and 11 s (498 irreducible k-points) on 4 vCPUs (Intel Xeon).", "BoltzTraP2, band interpolation and search for valleys (12 atoms, 9 bands, 458 irreducible k-points): 4 s on 4 vCPUs (Intel Xeon).", "Together these used 19 vCPU-hours."]}}